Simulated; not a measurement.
{"formula": "Ga4SiO8", "space_group": "C2/m", "property": "point defect", "of": {"defect": "interstitial H"}, "method": {"name": "r²SCAN supercell at one k-point, searched from several starting structures in PBEsol, corrected for its size, and set against HSE06's band edges", "program": "VASP 6.6.1, with our DFT code for the band edges and the permittivity, and pydefect 0.10.1 for the correction", "known_error": "Hydrogen's levels were 0.07 eV from measured ones on average in eight semiconductors, though in wide gaps it came out deep where a shallow state is also seen; formation energies were 0.5 eV off for Schottky and Frenkel pairs, nearly all in halides, and a like calculation of neutral oxygen vacancies was 0.8 eV off."}, "notes": ["Charges from +1 to −1 were calculated, in a supercell of 78 atoms whose images lie 9.6 Å apart. There, at one mean-value k-point, away from Γ, VASP relaxed ten defect structures with PBEsol, and then, with r²SCAN, the best at each charge that the defect held. A relaxation stops, often at its first step in the second functional, once it is predicted to gain under 4 meV more in the first or 8 meV in the second, and that gain is counted. One that runs out of steps may have up to 50 meV left. The size correction (after Kumagai and Oba) uses a static permittivity of 8.8 to 12.5 by axis.", "Only its likeliest places were calculated, so a lower one may have been missed. Only the nearest neighbours are listed, so longer bonds may be left out. HSE06 often makes so wide a gap too narrow, by a few tenths of an eV or, in the widest, by over 2 eV, so levels may lie further from one edge or both than is given, and one just inside the true gap may be missed. The edges' error also passes into the formation energies of charged states, and of those with a shallow or localised carrier.", "The remaining notes are on the crystal's structure and ground state.", "The gap in r²SCAN is typically 20 to 30% too narrow, by our tests."], "caution": "Some of these results are doubtful; see the notes after them.", "structure": {"cell": {"a": 12.291, "b": 2.942, "c": 9.311, "beta": 126.2}, "sites": [["Ga", "4i", 0.2435, 0, 0.6434], ["Ga", "4i", 0.461, 0, 0.2774], ["Si", "2a", 0, 0, 0], ["O", "4i", 0.1156, 0, 0.7031], ["O", "4i", 0.1523, 0, 0.2066], ["O", "4i", 0.3544, 0, 0.5367], ["O", "4i", 0.4447, 0, 0.0681]], "relaxed_in": "r²SCAN", "starting_structure": "a calculated one from the Alexandria database"}, "values": {"host_band_gap_eV": 4.59, "stable_charges": [1, -1], "further_charges_may_be_stable": true, "transition_levels": [{"charges": "+1/-1", "above_valence_band_eV": 3.58, "below_conduction_band_eV": 1.01}], "formation_energy_with_fermi_level_at_valence_band_top_eV": {"+1": -1.71, "-1": 5.45}, "formation_energy_with_fermi_level_in_mid_gap_eV": 0.59, "growth_for_these_energies": {"favours_the_defect": "most", "chemical_potentials_from_elements_at_0_K_eV": {"H": -0.71}, "in_equilibrium_with": ["H₂ gas at 1000 K and 1 bar"]}}, "ground_state": {"method": "r²SCAN", "program": "our DFT code", "energy_above_hull_meV_per_atom": 65, "magnetic_order": "none"}, "notes_on_the_results": {"notes": ["Aligned by the mean electrostatic potential, HSE06's valence-band top lies 0.88 eV below r²SCAN's, and its conduction-band bottom 0.33 eV above r²SCAN's, whose gap is 3.38 eV with the supercell's settings. Unless it is said below, a deep level stays put while those edges move, so its depth changes by that edge's shift.", "The level (+1/−1) is where those two charges cross, but the charge 0 may be stable between them, since the search for a trapped electron found only one that has at most a quarter of its orbital on any one atom, and whose depth this method can't give. Such a carrier can still be a small polaron that one atom shares with its neighbours. By r²SCAN or r²SCAN+rVV10, with the self-interaction taken out, most that we examined had over two thirds of their orbital on seven atoms. The charge of −1 may not be stable at all, since the state at a charge of 0 may lie lower.", "At a charge of +1, it has 1 O at 0.99 Å. At a charge of −1, it has 1 Ga at 1.51 Å, and one Ga atom has moved 1.2 Å towards it.", "These further numbers aren't settled. A state at a charge of 0 isn't counted, since a carrier might trap itself more deeply. If it is counted, then by r²SCAN's own states, at +1, 0 and −1, the metastable (+1/0) lies 0.10 eV below the conduction-band bottom. At a charge of 0 the search for a trapped electron found one that is bound by 0.57 eV, but only 21% of it lies on its leading atom. The distortion that traps the electron costs 2.05 eV, so that its light would peak at 1.98 eV.", "H₂ is taken as no richer than at 1000 K and 1 bar, and all else is at 0 K. Steam and hydrogen's other gaseous compounds are counted only as solids at 0 K, so in a crystal that hydrogen reduces easily the true formation energy is higher. With the Fermi level less than 1.71 eV above the valence-band top its energy is below zero, so it would form until it had pushed the Fermi level back."]}, "run_times": {"this_property": ["Our DFT code, r²SCAN single point (13 atoms, 81 k-points): 6 s on 4 vCPUs (AMD EPYC).", "Our DFT code, HSE06 single point with band energies (13 atoms, 48 k-points, bands at 1 k-point): 34 s on 16 vCPUs (AMD EPYC).", "Our DFT code, r²SCAN single point with band energies (13 atoms, 144 k-points, bands at 4 k-points): 9 s on 4 vCPUs (AMD EPYC).", "Our DFT code, r²SCAN DFPT Γ-point phonons, permittivity and Born charges with their ground state (13 atoms, 81 k-points, further k-points of its own for the field's response): 24 s on 16 vCPUs (AMD EPYC).", "pydefect, finite-size charge corrections, 14 runs: 2 to 3 s each on 4 vCPUs (AMD EPYC), summing to 40 s.", "Its runs, timed or not, include those on the perfect crystal, and any on an element, but not those behind its hull of competing phases."]}}